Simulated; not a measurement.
{"property": "migration barrier of a dopant or an impurity", "host": "AlN", "host_structure": "wurtzite", "guest": "Ni", "defect": "interstitial Ni", "charge": 0, "unpaired_electrons": 0, "choice_of_charge": "A rough first look in r²SCAN tried the charges +2, +1 and 0. This one was taken as the lowest of those over part of the gap. It needn't be the stable one at a given Fermi level.", "definition": "The highest point of the lowest path that was found on which the guest can travel without end in at least one direction, counted from the defect's lowest form (a form is a relaxed local minimum), at a fixed charge and spin. As for diffusion in equilibrium, the path needn't pass through that form, though a guest that starts there has to get out of it first. The guest may take a host atom's site while that atom stays beside it (within 3.3 Å for the lowest form, unless the path has a lower one, and about 4.7 Å on the way, or 0.3 Å more in the larger cell). It leaves out the energy to form the defect, and any trapping at others.", "method": "Plane-wave PAW DFT in our DFT code, on the host's r²SCAN lattice, with the supercell fixed and all atoms free. Forms were relaxed from many starts and joined by climbing-image elastic bands, in r²SCAN at 420 eV, in 96 sites with one mean-value k-point. The search then went on from its low forms and hops in 300 sites with the Γ point. In all it took 82 relaxations and 56 bands in r²SCAN. r²SCAN's barrier is from single points on the deciding structures, at 520 eV with one mean-value k-point. HSE06's adds to each of those the change from r²SCAN to HSE06 in the 96-site cell, where both relaxed the forms and the bands. HSE06 had no search of its own. The barrier has no spin polarisation. Single points at 420 eV, with the searches' k-points, then tested the lowest form and the highest saddle against r²SCAN's triplet and, if that lay under 2.5 eV above, against a start with opposite spins. Warnings about magnetism can come from those. There is no zero-point, thermal, spin–orbit or added dispersion term.", "known_errors": "Against measured barriers of interstitials, r²SCAN missed 13 in covalent semiconductors, mostly silicon, by 0.11 eV on average (at worst 0.75 too low); 5 of H, Li and He in TiO₂, SnO₂ and In₂O₃ by 0.42 eV on average (at worst 1.15 too low); and 10 loosely measured ones, most in nitrides, by 0.43 eV on average (at worst 1.15 too low). HSE06 did about as well. None was of a halogen or in HfO₂, ZrO₂ or Al₂O₃, and a measured barrier can include trapping or be along a harder direction. The search can miss a lower form or path. A second one, with other random starts and twice the effort, moved 3 of 97 barriers by over 0.1 eV. VASP, on the same structures, came within 0.02 eV of 18 r²SCAN barriers of closed-shell defects in hosts with a gap, on average, and 0.11 at worst.", "migration_barrier_eV": {"r2SCAN": 0.94, "HSE06": 0.91}, "r2SCAN_barrier_is_for_travel": "within the (0 0 1) plane", "directions": {"about": "These are r²SCAN's as relaxed, and those by extent count from form A. Directions and planes are in the conventional cell, and stand for their equivalents, which together may span more dimensions than one path does. All but the lowest had a lighter search, and so are upper bounds.", "r2SCAN_barriers_by_extent_of_travel_eV": {"within the (0 0 1) plane": 0.93, "in all three dimensions": 2.1}}, "path": {"about": "Structures and energies here are r²SCAN's as relaxed, before the final single points, and energies count from form A. A letter stands for all of a form's copies by symmetry, and a hop may be taken either way. Up to five of the lowest forms are listed, with those on the path. Other atoms than those named may lie well off their sites.", "forms": {"A": {"r2SCAN_energy_eV": 0.0, "is": "Ni between the sites. Nearest to the guest are 3 N at 1.94 Å, 3 Al at 2.17 Å and 3 Al at 2.40 Å."}, "B": {"r2SCAN_energy_eV": 0.6, "is": "Ni between the sites. Nearest to the guest are 2 N at 1.83 to 1.91 Å and 2 Al at 2.06 to 2.18 Å."}, "C": {"r2SCAN_energy_eV": 1.33, "is": "Ni between the sites. Nearest to the guest are 2 N at 1.80 to 1.91 Å, 3 Al at 2.00 to 2.21 Å and 1 N at 2.25 Å."}}, "hops": [{"hop": 1, "between": ["A", "B"], "largest_moves": "Ni by 2.1 Å", "r2SCAN_energies_along_it_eV": [0.0, 0.47, 0.93, 0.67, 0.63, 0.6], "is_the_highest": true}, {"hop": 2, "between": ["B", "B"], "largest_moves": "Ni by 0.8 Å", "r2SCAN_energies_along_it_eV": [0.6, 0.65, 0.65, 0.65, 0.6]}], "a_sequence_of_hops_that_repeats": [1, 2, 1], "at_the_highest_saddle": "Nearest to the guest are 1 N at 1.89 Å, 4 Al at 2.12 to 2.36 Å and 2 N at 2.14 to 2.26 Å."}, "r2SCAN_as_relaxed_by_sites_in_the_supercell_eV": {"96": 0.87, "300": 0.93, "96, for the larger cell's form and saddle": 0.87}, "structures": {"about": "The cells are the host's r²SCAN ones. The atoms are those within 4.5 Å of the guest, in Å from it, as r²SCAN relaxed them. The saddle needn't lie beside the lowest form.", "space_group": "P6_3mc (186)", "conventional_cell_ang": [[3.107, 0.0, 0.0], [-1.553, 2.69, 0.0], [0.0, 0.0, 4.978]], "supercell_ang": [[0.0, 0.0, 14.935], [15.533, 0.0, 0.0], [-7.767, 13.452, 0.0]], "lowest_form": ["Ni 0.00 0.00 0.00", "N -0.01 1.90 0.38", "N 1.64 -0.96 0.38", "N -1.65 -0.95 0.38", "Al 1.65 0.95 1.03", "Al -1.66 0.95 1.03", "Al 0.00 -1.91 1.03", "Al 0.00 1.81 -1.57", "Al 1.57 -0.91 -1.57", "Al -1.58 -0.91 -1.57", "N 1.57 0.91 -2.16", "N -1.58 0.91 -2.16", "N 0.00 -1.82 -2.16", "N 1.57 0.91 2.90", "N -1.58 0.90 2.90", "N 0.00 -1.82 2.90", "N 3.14 1.81 0.36", "N -3.15 1.81 0.36", "N 0.00 -3.64 0.36", "Al 0.00 3.63 0.97", "Al 3.14 -1.82 0.97", "Al -3.15 -1.82 0.97", "Al 0.00 1.80 3.45", "Al 1.56 -0.91 3.45", "Al -1.57 -0.91 3.45", "Al 3.11 1.79 -1.54", "Al -3.12 1.79 -1.54", "Al 0.00 -3.60 -1.54", "N 0.00 3.60 -2.14", "N 3.12 -1.81 -2.14", "N -3.13 -1.81 -2.14", "Al 1.56 0.90 -4.05", "Al -1.56 0.90 -4.05", "Al 0.00 -1.80 -4.05"], "highest_saddle": ["Ni 0.00 0.00 0.00", "N 0.19 -1.36 1.29", "Al 0.27 -1.35 -1.61", "N -1.39 1.42 0.80", "Al -1.46 -0.44 1.54", "N -1.36 -0.35 -1.77", "Al -1.38 1.47 -1.16", "Al 1.79 -0.42 1.47", "N 1.77 1.40 0.78", "Al 1.75 1.40 -1.15", "N 1.85 -0.37 -1.83", "Al 0.20 2.30 1.39", "N 0.20 2.34 -1.75", "N -2.94 -1.31 0.81", "Al -2.88 -1.28 -1.09", "Al 0.20 -3.15 1.45", "N 0.21 -3.16 -1.78", "N 3.31 -1.30 0.78", "N -1.42 -0.37 3.40", "Al 3.32 -1.29 -1.12", "N 1.81 -0.37 3.36", "Al -1.38 -0.36 -3.67", "Al -2.92 2.31 1.39", "Al 0.20 -1.31 3.76", "N 0.20 2.29 3.29", "N -2.93 2.32 -1.73", "Al 1.82 -0.36 -3.71", "N 0.20 4.09 0.78", "Al 3.31 2.30 1.37", "Al 0.21 4.11 -1.12", "N -1.36 -4.00 0.79", "Al 0.21 2.32 -3.64", "N 0.21 -1.30 -4.15", "Al -1.35 -3.99 -1.11", "Al -1.37 1.42 3.90", "N 3.31 2.30 -1.72", "N 1.76 -4.00 0.78", "Al -2.91 -3.10 1.39"]}, "warnings_in_any_run_including_those_set_aside": {"cutoff_below_recommended": "The cutoff of 420 eV is below the recommended 500 eV.", "changed_orbitals": "An atom's p, d or f electrons moved to other orbitals or atoms between two SCF runs.", "neb_end_point": "The last end point is at least 0.361 eV higher than another geometry on the same side of the energy maximum, so the barrier from this end point is underestimated.", "lost_moment": "An atom or the cell lost its initial magnetic moment."}, "run_times": ["a first look at one charge, with several r²SCAN relaxations side by side, in our DFT code (97 atoms): 205 s on 16 vCPUs (AMD EPYC).", "a stretch of the search, which is many r²SCAN relaxations and elastic bands, in our DFT code, 3 runs (97 to 301 atoms): 601 to 2,274 s each on 16 vCPUs (AMD EPYC).", "r²SCAN single point, in our DFT code, 2 runs (97 atoms): 16 to 23 s each on 16 vCPUs (AMD EPYC).", "r²SCAN single point, at the higher cutoff and on the finer mesh, in our DFT code, 2 runs (301 atoms): 48 to 50 s each on 16 vCPUs (AMD EPYC).", "relaxations in r²SCAN and then in HSE06, in our DFT code (97 atoms): 58 s on 16 vCPUs (AMD EPYC).", "elastic bands in r²SCAN and then in HSE06, with their ends' relaxations, in our DFT code (97 atoms): 271 s on 16 vCPUs (AMD EPYC).", "HSE06 single point, in our DFT code (97 atoms): 27 s on 16 vCPUs (AMD EPYC).", "r²SCAN single points that test a closed shell against spin-polarised states, in our DFT code (301 atoms): 215 s on 16 vCPUs (AMD EPYC).", "r²SCAN and HSE06 single points that test a closed shell against spin-polarised states, in our DFT code, 2 runs (97 atoms): 148 to 203 s each on 16 vCPUs (AMD EPYC)."]}